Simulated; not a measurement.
{"formula": "BF3", "space_group": "P2_1/c", "property": "Bader charges", "method": {"name": "r²SCAN+rVV10, with Bader's analysis of the density", "program": "our DFT code", "known_error": "In our tests on over 100 crystals, our DFT code's and VASP's mean charges of an element differed by 0.01 e in the median, and by about 0.3 e at most, in perchlorates, where our DFT code's match a calculation with all the electrons."}, "notes": ["A Bader charge is not an oxidation state: in a salt it's usually smaller, and in an alloy it also counts how the atoms share the space.", "Our own script averages the atoms' charges, and gives any maximum of the density on a bond between two like atoms of a non-metal or metalloid to those atoms.", "The remaining notes are on the crystal's structure and ground state.", "In a crystal of molecules, the gap in r²SCAN+rVV10 was typically 35 to 45% narrower than by G₀W₀ in our tests."], "caution": "The crystal's structure or ground state is in some doubt; see the notes after the results.", "values": {"mean_charges_e": {"B": 2.51, "F": -0.84}, "mean_basin_volumes_Å3": {"B": 1.2, "F": 16.0}}, "structure": {"cell": {"a": 4.441, "b": 13.515, "c": 6.96, "beta": 106.91}, "sites": [["B", "4e", -0.0015, 0.1155, 0.2371], ["B", "4e", 0.3516, 0.6356, 0.7837], ["F", "4e", 0.0575, 0.1178, 0.0621], ["F", "4e", 0.2657, 0.578, 0.2483], ["F", "4e", 0.2074, 0.1516, 0.3971], ["F", "4e", 0.2288, 0.7165, 0.8364], ["F", "4e", 0.2577, 0.549, 0.8315], ["F", "4e", 0.4382, 0.1419, 0.8137]], "relaxed_in": "r²SCAN+rVV10", "starting_structure": "a measured one from the Crystallography Open Database"}, "ground_state": {"method": "r²SCAN+rVV10", "program": "our DFT code", "energy_above_hull_meV_per_atom": 0, "magnetic_order": "none"}, "notes_on_the_results": {"notes": ["The remaining notes are on the crystal's structure and ground state.", "The crystal's relaxation moved far from the starting structure.", "Its volume ends 16% smaller and its cell's a ends 7% shorter than in the measured structure from which it began. The calculation leaves out thermal and zero-point expansion."]}, "run_times": {"this_property": ["Our DFT code, r²SCAN+rVV10 single point with Bader charges (32 atoms, 96 k-points): 20 s on 16 vCPUs (AMD EPYC)."]}}